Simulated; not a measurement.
{"formula": "CeTeCl", "space_group": "Pnma", "property": "surface energy and band edges", "of": {"face": "(1 0 1)", "termination": "CeTe, with Te at 0.45 Å beneath it as cut"}, "method": {"name": "r²SCAN+rVV10 on a slab", "program": "dft", "known_error": "Magnets with a gap are untested, and on ten faces of other crystals ionisation energies were on average 0.8 eV too low in r²SCAN and 0.4 eV off in HSE06, and up to 1.7 and 1.1 too low."}, "notes": ["The slab was started in the crystal's magnetic order, and no other was tried at the face.", "Its f electrons can settle in other orbitals than the crystal's, which isn't checked directly. In our tests that moved a metal's surface energy by about 0.1 J/m², and made an oxide's far too high.", "The band edges are the crystal's own, and leave out the face's states in the gap.", "The moments are sizes, for each element's outermost atoms, however deep those lie. Each is within a sphere whose radius is about 0.4 of its atom's shortest bond, so a change in that bond at the face changes the value by that alone.", "The cut breaks 11.0 Ce–Te (3.27 to 3.32 Å) and 3.7 Ce–Cl (3.06 Å) bonds per nm², for the two new faces together.", "The slab's atoms weren't shaken in DFT, so any distortion that orders the orbitals at the face may have been missed. In our tests with a U on six faces whose ions have a choice of orbitals, shaking lowered two surface energies, by 12 and 23%.", "The slab is bare and stoichiometric. A learned potential (PET-OMat) chose its cut and starting positions, from which r²SCAN+rVV10 relaxed it, with its middle held. A reconstruction may have been missed.", "The remaining notes are on the crystal's structure and ground state.", "r²SCAN leaves the 4f electron of trivalent Ce at the Fermi level, which can make an insulator a metal. A partly filled 4f shell has several states in r²SCAN, and a calculation can end in one that is up to 0.1 eV per atom above the lowest.", "With spin–orbit coupling a gap in r²SCAN+rVV10 is usually too narrow, so it needn't be nearer the real one than the gap without.", "r²SCAN+rVV10 can choose the wrong magnetic order, or give one to a crystal that really has none."], "caution": "Some of these results are doubtful; see the notes after them.", "structure": {"cell": {"a": 7.911, "b": 4.468, "c": 9.347}, "sites": [["Ce", "4c", 0.238, 0.25, 0.1316], ["Te", "4c", 0.4626, 0.25, 0.8318], ["Cl", "4c", 0.3645, 0.25, 0.4408]], "relaxed_in": "r²SCAN+rVV10", "starting_structure": "a calculated one from the Materials Project", "slab": {"atoms": 72, "thickness_A": 18.1, "surface_cell": {"a": 8.94, "b": 12.25, "gamma": 90.0}}}, "values": {"surface_energy_J_per_m2": 0.72, "ionisation_energy_eV": 4.93, "electron_affinity_eV": 4.01, "gap_at_face_eV": 0.52, "empty_surface_states_below_conduction_bottom_eV": 0.4, "tensile_surface_stress_averaged_over_directions_N_per_m": 1.0, "outer_atoms_move_out_from_slab_middle_A": {"Ce": -0.35, "Te": 0.24}, "moment_within_spheres_of_topmost_atoms_μB": {"Ce": 1.01}, "their_moment_within_spheres_in_the_crystal_μB": {"Ce": 1.01}}, "ground_state": {"method": "r²SCAN+rVV10", "program": "dft", "energy_above_hull_meV_per_atom": 0, "magnetic_order": "antiferromagnetic", "kind_of_order_is_decided_in_this_method": false}, "notes_on_the_results": {"notes": ["Those differ slightly, which adds to the error of any difference between the runs, and can by itself fail a check.", "A calculation of the band edges in HSE06 failed.", "The surface stress isn't converged with thickness: a thinner slab gives 0.6 N/m.", "The values leave out spin–orbit coupling, which takes the crystal's gap from 0.92 to 0.80 eV, and can move both band edges.", "Another cut of this face gives 0.67 J/m².", "The remaining notes are on the crystal's structure and ground state.", "The magnetic order is undecided, since the states that were compared may fill their orbitals differently.", "The ground state's band edges weren't searched for again with spin–orbit coupling, so its gap with that may be too wide.", "Beside the open 4f shell of trivalent Ce, the gap in r²SCAN+rVV10 usually opens at the 4f levels, and one of this size was typically a third of HSE06's in our tests."]}, "run_times": {"this_property": ["The learned potential PET-OMat, first guess at the structure, which DFT may not use (24 atoms): 9 s on 4 vCPUs (AMD EPYC).", "The learned potential PET-OMat, screening and relaxations of candidate slabs, 4 runs: from 62 s (at most 96 atoms, 1 face) to 3.4 min (at most 96 atoms, 12 faces) on 16 vCPUs, summing to 6.8 min.", "r²SCAN+rVV10 relaxation in a fixed cell, 8 runs (spin-polarised, cell with vacuum): from 2.6 min (48 atoms, 6 k-points, 6 steps) to 8.9 min (72 atoms, 9 k-points, 4 steps) on 16 vCPUs (AMD EPYC), summing to 38 min.", "r²SCAN+rVV10 single point, 12 runs (spin-polarised, cell with vacuum): from 76 s (48 atoms, 4 k-points) to 10 min (72 atoms, 16 k-points) on 16 vCPUs, summing to 48 min.", "r²SCAN+rVV10 single point, 3 runs (24 atoms, spin-polarised): from 15 min (60 k-points) to 41 min (4×4×4 k-mesh) on 16 vCPUs (AMD EPYC), summing to 79 min.", "r²SCAN+rVV10 single point (48 atoms, 12 k-points, spin-polarised, cell with vacuum): 2.2 h on 32 vCPUs (Intel Xeon).", "r²SCAN+rVV10 single point with band energies, 4 runs (72 atoms, spin-polarised, cell with vacuum): from 6.0 min (12 k-points, bands at 17 k-points) to 9.8 min (16 k-points, bands at 20 k-points) on 16 vCPUs (AMD EPYC), summing to 29 min.", "HSE06 single point, 2 runs (24 atoms, 16 k-points, spin-polarised): 24 to 30 min each on 32 vCPUs (AMD EPYC).", "PBEsol+U single point, with its SCF unconverged (24 atoms, 4 k-points, spin-polarised): 13 min on 4 vCPUs (AMD EPYC).", "PBEsol+U single point, 2 runs (24 atoms, 4 k-points, spin-polarised): 51 s to 19 min each on 4 vCPUs (AMD EPYC).", "PBEsol+U search for the lowest filling of the orbitals (24 atoms, 4 k-points, spin-polarised, light settings): 2.8 min on 4 vCPUs (AMD EPYC).", "r²SCAN+rVV10 single point with band energies, 2 runs (24 atoms, bands at 1 k-point, spin-polarised): 9.7 min (16 k-points) and 11 min (36 k-points) on 16 vCPUs (AMD EPYC).", "HSE06 single point, with its SCF unconverged, 8 runs (48 atoms, spin-polarised, cell with vacuum): from 32 min (6 k-points) to 50 min (4 k-points) on 32 vCPUs, summing to 5.5 h.", "r²SCAN+rVV10 relaxation in a fixed cell, with its SCF unconverged (48 atoms, 9 k-points, spin-polarised, cell with vacuum): 33 min on 16 vCPUs (AMD EPYC).", "r²SCAN+rVV10 relaxation in a fixed cell (48 atoms, 9 k-points, spin-polarised, cell with vacuum, 5 steps): 1.8 h on 32 vCPUs (AMD EPYC).", "r²SCAN+rVV10 single point, with its SCF unconverged (48 atoms, 12 k-points, spin-polarised, cell with vacuum): 48 min on 16 vCPUs (AMD EPYC).", "Together these used 419 vCPU-hours.", "These runs were for 5 cuts of its faces together."]}}